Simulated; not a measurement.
{"molecule": "SbMe3", "what": "How trimethylantimony ionises, takes up an electron and breaks into ions, in the gas", "formula": "C3H9Sb", "ligands": {"Me": "methyl"}, "about": "Each species is calculated as one molecule in vacuum, in its lowest form found. Molecules are chosen to fill series, and some have never been made.", "series": ["The ions of MMe3, in the gas", "The ions of SbMe2X, in the gas", "The ions of SbX3, in the gas", "The ions of SbH₃₋ₙMeₙ, in the gas", "The ions of SbMeₙ, in the gas", "The ions of SbMe₃₋ₙ(NCO)ₙ, in the gas", "The ions of SbMe₃₋ₙ(NHMe)ₙ, in the gas", "The ions of SbMe₃₋ₙ(SMe)ₙ, in the gas", "Ions by the loss of Me from MMe3, in the gas", "Ions by the loss of Me from SbMe2X, in the gas", "Ions by the loss of X from SbMe2X, in the gas", "Ions by the loss of X from SbX3, in the gas", "Ions by the loss of Me from SbH₃₋ₙMeₙ, in the gas", "Ions by the loss of Me from SbMeₙ, in the gas"], "method": {"program": "PySCF 2.15.1, with density fitting. Our own code converges most of its orbitals, by direct minimisation, moves the atoms, and does some of its sums in a faster order.", "structures": "Relaxed in ωB97X-D3(BJ) and def2-TZVP (def2-SVP on C and H past 12 atoms), with core potentials beyond Kr, and with diffuse s and p functions for an anion. Differences of its forces gave the harmonic vibrations. Hirshfeld's charges and spins rest on spherical, spin-restricted Hartree–Fock atoms in their ground configurations, with fractional fillings.", "search": "A neutral's shapes, conformers and spins were searched with the learned potential OrbMol-v2, and then with DFT. Each ion was relaxed in its likely spins, first in def2-SVP, from the neutral's structure, from forms that the potential proposed and, with up to 8 atoms, from stretched and bent ones. It's the lowest form that any start reached, even if its bonds changed. Other isomers weren't searched for, and may lie lower.", "energies": "Differences of single points on those structures, with all electrons and scalar relativity (X2C), in x2c-TZVPPall with diffuse s, p and d functions (on H, x2c-TZVPall with a diffuse s). Each electronic state is the lowest found in ωB97X-D3(BJ), and the other methods start from it. Open shells are unrestricted, and so is a singlet where that was found to lower it. The main method is ωB97M-V, whose VV10 term is added after convergence, and B2GP-PLYP is a double hybrid. Each species has the spin that is lowest in ωB97M-V, unless all three other functionals put another lower. PBE0, and r²SCAN more so, tend to spread a hole or an extra electron too widely, which makes such ions too stable. An anion counts only if it holds its electron, in ωB97M-V and at its own structure, since the energy of one that doesn't depends on the basis.", "CCSD(T)": "On BHandHLYP's determinant of the same state, in x2c-QZVPPall with diffuse s to f functions (on H, x2c-TZVPPall with diffuse s and p). The empty orbitals are cut to the natural ones with fillings over about 10⁻⁴, and MP2 adds the rest. The valence is correlated, with the outer core of groups 1 to 12 and the filled d shell of groups 13 and 14. It isn't extrapolated to a complete basis.", "shared_terms": "Every method's value includes the same spin–orbit shift, from two-component X2C with Boettger's screening, in a split-valence basis, with 30% exact and 70% non-collinear Slater exchange, whose spin part is scaled where a transition metal's spin would otherwise change. In tests that scaling itself lowered a state by up to 0.14 eV (2% of an ionisation energy), and which states had it isn't recorded. The shift can also miss much of a degenerate level's lowering, which matters most in small radicals of heavy metals. Adiabatic values and thresholds are for 0 K, with the same unscaled zero-point energies. Vertical ones have none. An affinity is positive where the anion lies below the neutral.", "neutrals_whose_search_was_refined_in_PBE0-D3(BJ)_in_dft": ["SbMe3", "SbMe2", "CH3"]}, "checks_against_measurements": ["On 58 measured vertical ionisation energies of main-group molecules (all closed-shell, and mostly halides, hydrides and organics), ωB97M-V is off by a mean of 0.14 eV (1.3%), which passes the limit of 3% that was set beforehand, as do its trends. It had no case like this one, so this counts as unchecked.", "On 34 measured adiabatic ionisation energies of main-group molecules (mostly small hydrides, halides and alkyls, and none of Ga, In, Sn or Zn), ωB97M-V is off by a mean of 0.16 eV (1.6%), which passes the limit of 3% that was set beforehand, as do its trends. It had no case like this one, so this counts as unchecked.", "On 16 measured thresholds of dissociative ionisation (of halomethanes, three hydrides and three carbonyls), ωB97M-V is off by a mean of 0.25 eV (2.1%), which passes the limit of 3% that was set beforehand, as do its trends. It had no case like this one, so this counts as unchecked.", "Vertical affinities and the other thresholds have no check of their own."], "check_of_the_search": "120 of these molecules, of up to 25 atoms, were drawn at random and calculated again from other starts, with twice the search. Of 63 main-group ones, 59 kept their ionisation energies and adiabatic affinity within 0.05 eV (about 0.5% of an ionisation energy), and in 1 a value changed by over 0.2 eV or only one search found the ion. Of 57 with a transition metal, 54 kept their ionisation energies and adiabatic affinity within 0.05 eV (about 0.5% of an ionisation energy), and in none a value changed by over 0.2 eV or only one search found the ion.", "check_in_a_second_code": "Psi4 1.11 repeated ωB97M-V's single points for 56 small molecules drawn at random, from its own first guess and with no search for the electronic state. Of 99 adiabatic ionisation energies and affinities, 88 agree within 0.02 eV (about 0.2% of an ionisation energy, or 1% of an affinity), and 9 differ by over 0.1 eV. In 8 of those Psi4's total energies are the higher, as they would be if it stopped in a higher state. The median difference is 0.3 meV. ", "ionisation": {"vertical_ionisation_energy": {"eV": {"ωB97M-V": 8.37, "PBE0-D3(BJ)": 8.3, "r²SCAN-D4": 8.27, "B2GP-PLYP-D3(BJ)": 8.34, "CCSD(T)": 8.4}, "agreement": "They agree on its sign, and span 0.13 eV (2% of ωB97M-V's).", "of_which_eV": {"spin–orbit": -0.01}}, "adiabatic_ionisation_energy": {"eV": {"ωB97M-V": 7.86, "PBE0-D3(BJ)": 7.78, "r²SCAN-D4": 7.8, "B2GP-PLYP-D3(BJ)": 7.84, "CCSD(T)": 7.91}, "agreement": "They agree on its sign, and span 0.13 eV (2% of ωB97M-V's).", "of_which_eV": {"zero-point": 0.01, "spin–orbit": -0.01}}, "the_ion's_relaxation_from_the_neutral's_structure_in_ωB97M-V_eV": -0.52, "the_orbital_that_is_emptied_in_ωB97M-V": {"percent_on": {"Sb 5p": 58, "C 2p": 16, "Sb 5s": 16, "H 1s": 7}, "rms_radius_Å": 1.9, "without_that_electron_it_is_a": "doublet"}}, "attachment": {"notes": ["At the neutral's structure, SbMe3⁻ isn't bound in these calculations, so no vertical affinity is given.", "No form of SbMe3⁻ was found that holds its electron and lies less than 1 eV above SbMe3, in ωB97X-D3(BJ) and without zero-point energy."]}, "breaking": {"a_threshold_is": "The least energy that an electron has to bring, for two parts at rest in their lowest forms. An ion can appear later than that, since no barrier or rate of breaking is calculated, and attachment happens only at the molecule's resonances, which aren't calculated either. A negative threshold means that the step gives out energy. To break a bond into neutrals or an ion pair, an electron usually has to excite the molecule first, which can take several eV more than the energy given. Only the breaks that are listed were calculated, and another, such as one within a ligand or the loss of H2 or HX, may need less.", "breaks": [{"parts": [{"species": "SbMe2", "name": "dimethylantimony", "spins": {"SbMe2": "doublet", "SbMe2⁺": "singlet", "SbMe2⁻": "singlet"}, "in_ωB97M-V_eV": {"adiabatic ionisation energy": 7.47, "adiabatic electron affinity": 0.84}}, {"species": "CH3", "name": "methyl radical", "spins": {"CH3": "doublet", "CH3⁺": "singlet", "CH3⁻": "singlet"}, "in_ωB97M-V_eV": {"adiabatic ionisation energy": 9.74, "adiabatic electron affinity": 0.05}}], "thresholds": [{"bond dissociation energy at 0 K": "SbMe3 → SbMe2 + CH3", "eV": {"ωB97M-V": 2.51, "PBE0-D3(BJ)": 2.46, "r²SCAN-D4": 2.29, "B2GP-PLYP-D3(BJ)": 2.44, "CCSD(T)": 2.49}, "agreement": "They agree on its sign, and span 0.22 eV (9% of ωB97M-V's).", "of_which_eV": {"zero-point": -0.2, "spin–orbit": -0.01}}, {"dissociative ionisation": "e⁻ + SbMe3 → SbMe2⁺ + CH3 + 2 e⁻", "eV": {"ωB97M-V": 9.98, "PBE0-D3(BJ)": 9.97, "r²SCAN-D4": 9.89, "B2GP-PLYP-D3(BJ)": 9.91, "CCSD(T)": 9.99}, "agreement": "They agree on its sign, and span 0.10 eV (1% of ωB97M-V's).", "of_which_eV": {"zero-point": -0.22, "spin–orbit": -0.04}, "dissociation_energy_of_SbMe3⁺_into_these_in_ωB97M-V_eV": 2.12}, {"dissociative ionisation": "e⁻ + SbMe3 → SbMe2 + CH3⁺ + 2 e⁻", "eV": {"ωB97M-V": 12.24, "PBE0-D3(BJ)": 12.45, "r²SCAN-D4": 12.44, "B2GP-PLYP-D3(BJ)": 12.21, "CCSD(T)": 12.3}, "agreement": "They agree on its sign, and span 0.24 eV (2% of ωB97M-V's).", "of_which_eV": {"zero-point": -0.16, "spin–orbit": -0.01}, "dissociation_energy_of_SbMe3⁺_into_these_in_ωB97M-V_eV": 4.38}, {"dissociative attachment": "e⁻ + SbMe3 → SbMe2⁻ + CH3", "eV": {"ωB97M-V": 1.67, "PBE0-D3(BJ)": 1.68, "r²SCAN-D4": 1.52, "B2GP-PLYP-D3(BJ)": 1.64, "CCSD(T)": 1.6}, "agreement": "They agree on its sign, and span 0.16 eV (10% of ωB97M-V's).", "of_which_eV": {"zero-point": -0.23, "spin–orbit": -0.01}}, {"dissociative attachment": "e⁻ + SbMe3 → SbMe2 + CH3⁻", "eV": {"ωB97M-V": 2.45, "PBE0-D3(BJ)": 2.53, "r²SCAN-D4": 2.42, "B2GP-PLYP-D3(BJ)": 2.49, "CCSD(T)": 2.44}, "agreement": "They agree on its sign, and span 0.11 eV (4% of ωB97M-V's).", "of_which_eV": {"zero-point": -0.23, "spin–orbit": -0.01}}, {"ion pair": "e⁻ + SbMe3 → SbMe2⁺ + CH3⁻ + e⁻", "eV": {"ωB97M-V": 9.93, "PBE0-D3(BJ)": 10.05, "r²SCAN-D4": 10.02, "B2GP-PLYP-D3(BJ)": 9.96, "CCSD(T)": 9.93}, "agreement": "They agree on its sign, and span 0.12 eV (1% of ωB97M-V's).", "of_which_eV": {"zero-point": -0.25, "spin–orbit": -0.04}}]}], "notes": ["In ωB97M-V the lowest dissociative ionisation here is e⁻ + SbMe3 → SbMe2⁺ + CH3 + 2 e⁻, at 9.98 eV. It's the lowest in the other methods too.", "In ωB97M-V the lowest dissociative attachment here is e⁻ + SbMe3 → SbMe2⁻ + CH3, at 1.67 eV. It's the lowest in the other methods too."]}, "structures": [{"species": "SbMe3", "spin": "singlet", "in_ωB97X-D3(BJ)": {"parts": [{"part": "Sb", "count": 1, "Hirshfeld_charge_e": 0.27}, {"part": "Me", "count": 3, "distances_Å": {"Sb–C": 2.141}, "Hirshfeld_charge_e": -0.09}], "angles_degrees": {"C–Sb–C": [95]}, "zero_point_energy_eV": 2.978, "atoms_Å": "Sb 0.000 0.000 0.000; C -1.304 -0.882 1.451; H -0.750 -1.102 2.376; H -1.730 -1.817 1.057; H -2.131 -0.195 1.682; C 0.848 1.419 1.361; H 0.116 2.208 1.588; H 1.736 1.889 0.911; H 1.141 0.920 2.297; C 1.559 -1.446 0.255; H 1.765 -1.597 1.325; H 1.260 -2.405 -0.192; H 2.477 -1.102 -0.242"}}, {"species": "SbMe3⁺", "spin": "doublet", "⟨S²⟩_in_ωB97M-V": 0.75, "starts_relaxed": {"by the learned potential": 16, "by DFT": 2}, "in_ωB97X-D3(BJ)": {"parts": [{"part": "Sb", "count": 1, "Hirshfeld_charge_e": 0.68, "Hirshfeld_spin": 0.71}, {"part": "Me", "count": 3, "distances_Å": {"Sb–C": 2.101}, "Hirshfeld_charge_e": 0.11, "Hirshfeld_spin": 0.1}], "angles_degrees": {"C–Sb–C": [109]}, "zero_point_energy_eV": 2.985, "atoms_Å": "Sb 0.000 0.000 0.000; C -1.572 -0.828 1.122; H -1.159 -1.103 2.105; H -1.958 -1.719 0.611; H -2.369 -0.082 1.242; C 0.751 1.682 1.010; H -0.048 2.425 1.132; H 1.586 2.111 0.439; H 1.103 1.338 1.996; C 1.531 -1.426 -0.190; H 1.862 -1.685 0.829; H 1.142 -2.317 -0.700; H 2.365 -0.995 -0.759"}}], "run_times": ["ωB97X-D3(BJ) relaxations of a neutral species, with its vibrations, and its single points in four functionals and with spin–orbit coupling, and its ions at that structure, its Hartree–Fock orbitals and its dipole in small fields, in PySCF, 3 runs (4 to 13 atoms): 35 to 483 s each on 4 vCPUs (AMD EPYC).", "CCSD(T) in a quadruple-zeta basis, in PySCF, 2 runs (13 atoms): 178 to 483 s each on 8 vCPUs (AMD EPYC).", "search over the ions' shapes, conformers and spins, with the learned potential OrbMol-v2, 3 runs (4 to 13 atoms): 24 to 37 s each on 4 vCPUs (AMD EPYC, Intel Xeon).", "ωB97X-D3(BJ) relaxations of a cation, with its vibrations, and its single points in four functionals and with spin–orbit coupling, in PySCF, 3 runs (4 to 13 atoms): 17 to 448 s each on 4 vCPUs (AMD EPYC).", "ωB97X-D3(BJ) relaxations of an anion, in PySCF (13 atoms): 102 s on 4 vCPUs (AMD EPYC).", "CCSD(T) in a quadruple-zeta basis, in PySCF, 6 runs (4 to 9 atoms): 9 to 308 s each on 4 vCPUs (AMD EPYC).", "ωB97X-D3(BJ) relaxations of an anion, with its vibrations, and its single points in four functionals and with spin–orbit coupling, in PySCF, 2 runs (4 to 9 atoms): 29 to 364 s each on 4 vCPUs (AMD EPYC)."]}